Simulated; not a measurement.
{"formula": "LiYAsH", "space_group": "P4/nmm", "property": "refractive index and optical absorption", "method": {"name": "r²SCAN by independent particles, moved to HSE06's gap, without excitons, local fields, phonons or spin–orbit coupling", "program": "dft", "known_error": "In our tests on 54 crystals with direct gaps over 1.2 eV, it missed the refractive index measured below the gap by 3% on average, while Abbe numbers were about a quarter too high, and absorption near the edge was often only half the measured."}, "notes": ["The onsets share the error of HSE06's gap. In our tests on 150 semiconductors to which it gave 1 to 4 eV, HSE06 missed the measured gap by 0.3 eV on average, and was up to about 1 eV too narrow in ionic ones."], "caution": "Some of these results are doubtful; see the notes after them.", "values": {"refractive_index_at_long_wavelengths": 3.31, "electronic_permittivity": 11.0, "refractive_index_at_589_nm": 4.93, "refractive_index_at_589_nm_by_polarisation": {"across c": 4.34, "along c": 5.96}, "birefringence_at_long_wavelengths": 0.076, "birefringence_at_589_nm": 1.621, "abbe_number": null, "onset_of_direct_absorption_at_1_per_μm_eV": 1.27, "onset_above_band_gap_eV": 0.1, "onset_of_direct_absorption_at_10_per_μm_eV": 2.05, "direct_absorption_at_589_nm_per_μm": 23, "efficiency_of_an_ideal_solar_cell_0.5_μm_thick_by_direct_absorption_percent": 28.9}, "structure": {"origin_choice": 2, "cell": {"a": 3.857, "c": 8.337}, "sites": [["Li", "2a", 0.75, 0.25, 0], ["Y", "2c", 0.25, 0.25, 0.3469], ["As", "2c", 0.25, 0.25, 0.7954], ["H", "2b", 0.75, 0.25, 0.5]], "relaxed_in": "r²SCAN", "starting_structure": "a calculated one, made by putting other elements into a structure from the Materials Project or the Crystallography Open Database and relaxing it with the learned potential PET-OMat"}, "ground_state": {"method": "r²SCAN", "program": "dft", "energy_above_hull_meV_per_atom": 35, "magnetic_order": "none"}, "notes_on_the_results": {"notes": ["Every transition is moved up by 0.23 eV, which makes the least direct gap 1.22 eV, as in HSE06. The band gap in HSE06 is 1.17 eV, and without phonons nothing is absorbed between the two.", "The transition across r²SCAN's least direct gap, at Z, is forbidden or nearly so: its Kane energy 2|p|²/m is under 0.01 eV. The first transition at that point whose mean Kane energy is 1 eV or more lies 0.83 eV higher.", "Some polarisation reaches 1 per μm at 1.27 eV, and at 1.75 eV all of them do, a spread of 0.48 eV. By axis, it is first reached at 1.27 eV across c and 1.75 eV along c.", "Up to 8 eV, the mean ε₂, smoothed by 0.1 eV, has 5 peaks, of which the lowest in energy and the most prominent are 1.6 at 1.4 eV, 15 at 2.6 eV, 11 at 3.8 eV and 11 at 5.1 eV.", "Light of 589 nm lies above the direct gap, so the index there is the real part of a complex one, which we haven't tested and which can change fast with the wavelength. The mean index doesn't rise from 656 nm to 486, where it is 4.12 and 4.07, so it has no Abbe number.", "Sunlight (AM1.5G) offers 41.6 mA/cm² above the band gap of 1.17 eV, of which a film 500 nm thick on a mirror, with no reflection at its front, absorbs 36.1 by direct transitions. With only the radiative loss of a perfect absorber with that gap, a film's efficiency would be 28.9%.", "Spin–orbit coupling, which is left out, narrows the band gap by 0.06 eV, and may move the onsets by as much.", "The remaining notes are on the crystal's structure and ground state.", "At its size, the gap in r²SCAN is typically 20 to 40% too narrow, by our tests, and can be under half the real one."]}, "run_times": {"this_property": ["HSE06 single point with band energies (8 atoms, 128 k-points, bands at 2 k-points): 7 s on 16 vCPUs (AMD EPYC).", "r²SCAN single point with independent-particle optics (8 atoms, 294 k-points, 147-point k-mesh for the optics, 67 bands, k·p interpolation between the k-points): 13 s on 4 vCPUs (AMD EPYC).", "r²SCAN single point with independent-particle optics (8 atoms, 294 k-points, 1 k-point for the optics, 22 empty bands): 5 s on 4 vCPUs (AMD EPYC).", "Together these used 3.1 vCPU-minutes."]}}